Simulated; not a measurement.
{"formula": "YAu8In2", "space_group": "C2/m", "property": "Mössbauer parameters", "of": {"nucleus": "197Au"}, "method": {"name": "r²SCAN", "program": "dft", "known_error": "Those of linear gold(I) were 11 to 38% too small, and those of square-planar gold(III) up to 1.9 mm/s off, most of all where the measured one is near zero."}, "notes": ["Spin–orbit coupling is left out, which can move the gradients at and beside Au and In. In our tests it moved some heavy elements' by next to nothing, and Bi's in Bi₂Se₃ by over half."], "caution": "Some of these results are doubtful; see the notes after them.", "values": {"sites": {"Au1": {"isomer_shift_mm_per_s": null, "quadrupole_splitting_mm_per_s": 0.54, "Vzz_1e21_V_per_m2": 4.67, "asymmetry": 0.77, "Vzz_axis": "at 47° to its shortest bond (to In)"}, "Au2": {"isomer_shift_mm_per_s": null, "quadrupole_splitting_mm_per_s": 0.62, "Vzz_1e21_V_per_m2": 5.61, "asymmetry": 0.56, "Vzz_axis": "along its bonds to Au and Y"}, "Au3": {"isomer_shift_mm_per_s": null, "quadrupole_splitting_mm_per_s": -1.03, "Vzz_1e21_V_per_m2": -8.88, "asymmetry": 0.76, "Vzz_axis": "at 28° to its shortest bond (to Au)"}, "Au4": {"isomer_shift_mm_per_s": null, "quadrupole_splitting_mm_per_s": -0.55, "Vzz_1e21_V_per_m2": -5.18, "asymmetry": 0.03, "Vzz_axis": "at 38° to its shortest bond (to In)"}}}, "structure": {"cell": {"a": 15.255, "b": 4.214, "c": 6.747, "beta": 104.65}, "sites": [["Y", "2a", 0, 0, 0], ["Au", "4i", 0.098, 0, 0.4588], ["Au", "4i", 0.1795, 0, 0.9095], ["Au", "4i", 0.3617, 0, 0.8086], ["Au", "4i", 0.4593, 0, 0.2796], ["In", "4i", 0.2765, 0, 0.3397]], "relaxed_in": "r²SCAN", "starting_structure": "a calculated one from the Alexandria database"}, "ground_state": {"method": "r²SCAN", "program": "dft", "energy_above_hull_meV_per_atom": 57, "magnetic_order": "none"}, "notes_on_the_results": {"notes": ["The parameters are for atoms at rest. Velocities are for the γ ray of 77.3 keV. The splitting has the sign of eQVzz, for the ground level's tabulated quadrupole moment Q of +547 mb (Stone, IAEA, INDC(NDS)-0833, 2021). A site's number counts its element's sites in the structure's order.", "At Au1 the isomer shift comes out as +0.73 mm/s.", "At Au2 the isomer shift comes out as +1.38 mm/s.", "At Au3 the isomer shift comes out as +1.92 mm/s.", "At Au4 the isomer shift comes out as +1.79 mm/s.", "At Au4, a coarser mesh of k-points changes the quadrupole splitting by 0.03 mm/s.", "By Löwdin's projections in the DFT code, Au2's d orbitals hold 9.70 electrons, and dxy + dx²−y² − (dxz + dyz)/2 − dz² is +0.02, with z along the axis of Vzz; Au3's d orbitals hold 9.68 electrons, and dxy + dx²−y² − (dxz + dyz)/2 − dz² is −0.02, with z along the axis of Vzz; Au4's d orbitals hold 9.70 electrons, and dxy + dx²−y² − (dxz + dyz)/2 − dz² is −0.01, with z along the axis of Vzz. These counts move charge from anions to cations, so they compare only between sites with like neighbours, and to about 0.03 electron. A positive imbalance makes Vzz more positive, but uneven p orbitals, which aren't counted, often outweigh it.", "The isomer shift is against a source in Pt, from the density at the nucleus by a straight line that is fitted to the measured shifts of 12 sites. It misses those by nearly a fifth of their range, so the shift isn't given as a value."]}, "run_times": {"this_property": ["r²SCAN single point with electric field gradients (11 atoms, 1,024 k-points): 41 s on 16 vCPUs (Intel Xeon).", "r²SCAN single point with electric field gradients on a coarser k-mesh as a check (11 atoms, 450 k-points): 87 s on 4 vCPUs (Intel Xeon).", "r²SCAN single point (11 atoms, 432 k-points): 23 s on 16 vCPUs (Intel Xeon).", "Together these used 23 vCPU-minutes."]}}